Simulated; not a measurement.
{"formula": "NiCoFeO4", "space_group": "Imma", "property": "refractive index and optical absorption", "method": {"name": "r²SCAN+U by independent particles, moved to HSE06's gap, without excitons, local fields, phonons or spin–orbit coupling", "program": "dft", "known_error": "We have no test on magnets, and in our tests on 54 other crystals with direct gaps over 1.2 eV, it missed the refractive index measured below the gap by 3% on average."}, "notes": ["In a magnet one shift for all transitions is crude, and those within an ion's own shell, which colour many such crystals, are missing.", "The onsets share the error of HSE06's gap. In our tests on 44 magnetic insulators of 3d metals, HSE06 missed the measured gap, mostly an edge of absorption, by 0.7 eV on average, and was usually too wide.", "The remaining notes are on the crystal's structure and ground state.", "In our tests on oxides, the gap in r²SCAN with a U missed measured ones by 0.5 eV on average, and was about as often too wide as too narrow.", "r²SCAN+U can choose the wrong magnetic order, or give one to a crystal that really has none."], "caution": "Some of these results are doubtful; see the notes after them.", "structure": {"cell": {"a": 5.782, "b": 5.772, "c": 8.254}, "sites": [["Ni", "4a", 0, 0, 0], ["Co", "4c", 0.25, 0.25, 0.25], ["Fe", "4e", 0, 0.25, 0.6164], ["O", "8h", 0, 0.0245, 0.248], ["O", "8i", 0.2411, 0.25, 0.018]], "relaxed_in": "r²SCAN+U (U = 2.4 eV on Ni, 2.3 eV on Co and 2.5 eV on Fe)", "starting_structure": "a guess, made by putting other elements into another crystal's structure, and relaxing or resizing it with learned potentials"}, "values": {"refractive_index_at_long_wavelengths": 2.36, "electronic_permittivity": 5.57, "refractive_index_at_589_nm": 2.52, "refractive_index_at_589_nm_by_polarisation": {"along a": 2.61, "along b": 2.43, "along c": 2.53}, "birefringence_at_long_wavelengths": 0.131, "birefringence_at_589_nm": 0.18, "abbe_number": null, "onset_of_direct_absorption_at_1_per_μm_eV": 2.65, "onset_above_band_gap_eV": 0.16, "onset_of_direct_absorption_at_10_per_μm_eV": 3.27, "direct_absorption_at_589_nm_per_μm": 0, "efficiency_of_an_ideal_solar_cell_0.5_μm_thick_by_direct_absorption_percent": 8.9}, "ground_state": {"method": "r²SCAN+U", "program": "dft", "energy_above_hull_meV_per_atom": 12, "magnetic_order": "ferrimagnetic"}, "notes_on_the_results": {"notes": ["Every transition is moved up by 0.96 eV, which makes the least direct gap 2.61 eV, as in HSE06. The band gap in HSE06 is 2.49 eV, and without phonons nothing is absorbed between the two.", "The transition across r²SCAN+U's least direct gap, at Γ, is forbidden or nearly so: its Kane energy 2|p|²/m is under 0.01 eV. The first transition at that point whose mean Kane energy is 1 eV or more lies 2.11 eV higher.", "Some polarisation reaches 1 per μm at 2.62 eV, and at 2.91 eV all of them do, a spread of 0.28 eV. By axis, it is first reached at 2.62 eV along a, 2.91 eV along b and 2.67 eV along c.", "Up to 10 eV, the mean ε₂, smoothed, has peaks of 6.0 at 4.5 eV and 6.1 at 6.3 eV.", "The mean index rises by 0.1843 from 656 to 486 nm, for an Abbe number of 8.3, which doesn't count, since the crystal absorbs at or near those wavelengths.", "Sunlight (AM1.5G) offers 6.3 mA/cm² above the band gap of 2.49 eV, of which a film 500 nm thick on a mirror, with no reflection at its front, absorbs 4.4 by direct transitions. With only the radiative loss of a perfect absorber with that gap, a film's efficiency would be 8.9%.", "The order of its spins splits polarisations that the given structure makes alike, so the spread of the onsets is unsure, and the birefringence may owe something to that order.", "If this gap lies between the filled and the empty d levels of Co, HSE06 may overstate it, since in pyrite it sets such levels over 1 eV farther apart than GW does (Zhang and Jiang, 2021, Front. Chem. 9, 747972). The onsets would then be too high, and the index too low."]}, "run_times": {"this_property": ["HSE06 single point with band energies (14 atoms, 48 k-points, bands at 5 k-points, spin-polarised): 66 s on 16 vCPUs (AMD EPYC).", "r²SCAN+U single point with independent-particle optics, 2 runs (14 atoms, 300 k-points, spin-polarised): 1.8 min (1 k-point for the optics, 49 empty bands) and 13 min (65 empty bands) on 16 vCPUs (AMD EPYC).", "Together these used 4.2 vCPU-hours."]}}